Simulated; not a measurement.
{"formula": "MgV2O6", "space_group": "Pbcn", "property": "large polarons", "method": {"name": "r²SCAN, by Fröhlich's model and Feynman's solution of it, from the band masses, the Born charges and the vibrations at Γ", "program": "dft", "known_error": "In our tests on six simple semiconductors and halides, the electrons' coupling lay within 20% of the value that follows from measurements in five (listed by Devreese, arXiv:cond-mat/0004497) and was half of it in CuCl (whose measured phonon we took from memory), and holes, edges of d or f bands and compounds of Pb, Bi or Po weren't tested."}, "notes": ["Masses are in electron masses, at the polar phonons' energy from each band edge, and α is the Fröhlich coupling. The model leaves out short-range forces, which can trap a carrier whatever its α.", "Here k is in the reciprocal vectors of the cell that is given.", "The remaining notes are on the crystal's structure and ground state.", "A real form can lie above another if it is made at high pressure or temperature. DFT can also misrank two forms, as r²SCAN puts rutile above anatase, and hcp Co above bcc.", "In our tests on thirteen oxides of pentavalent V, the gap in r²SCAN was from 13% narrower than the measured one to 30% wider, and more often wider."], "caution": "The crystal's structure or ground state is in some doubt; see the notes after the results.", "values": {"electron_frohlich_coupling": 4.3, "electron_polaron_binding_meV": null, "electron_polaron_mass_m_e": null, "hole_frohlich_coupling": 3.4, "hole_polaron_binding_meV": 282, "hole_polaron_mass_m_e": null, "mean_longitudinal_polar_phonon_meV": 79}, "structure": {"cell": {"a": 13.548, "b": 5.57, "c": 4.8}, "sites": [["Mg", "4c", 0, 0.1825, 0.25], ["V", "8d", 0.1624, 0.3154, 0.7452], ["O", "8d", 0.0837, 0.1219, 0.6022], ["O", "8d", 0.0986, 0.401, 0.0476], ["O", "8d", 0.2464, 0.3617, 0.4021]], "relaxed_in": "r²SCAN", "starting_structure": "a calculated one from the Materials Project"}, "ground_state": {"method": "r²SCAN", "program": "dft", "energy_above_hull_meV_per_atom": 21, "magnetic_order": "none"}, "notes_on_the_results": {"notes": ["ε∞ is 5.60 and ε₀ is 22.3, and 1/ε∞ − 1/ε₀, as a mean over directions, is 0.133. The longitudinal polar modes that screen most lie between 44 and 117 meV.", "Electrons, at a point near k = (0, 0.36, 0): the conductivity mass is 6.8, and α uses ⟨√m⟩² = 5.7. Summed over the polar modes, α is 4.30, and with a mean phonon of 79 meV the length √(ħ/2mω) is 2.9 Å. The polaron is bound by 362 meV, and its mass is 21. The polaron's binding and mass count as no value, and α is rough, since the length is too short for a model that treats the crystal as a continuum.", "Holes, at Γ: the conductivity mass is 3.9, and α uses ⟨√m⟩² = 3.6. Summed over the polar modes, α is 3.40, and with a mean phonon of 79 meV the length √(ħ/2mω) is 3.7 Å. The polaron is bound by 282 meV, and its mass is 9.3. With the band's anisotropy, the coupling adds to the polaron's mass, to first order, as α = 3.93 would in a round band. By direction and band, the masses run from about 1.7 to 8.3 or more, so one mass stands for them only roughly. So heavy a carrier, with so short a length, may really be a small polaron, which this model doesn't describe. By another interpolation of the bands, summed over the whole zone with any other valleys, the conductivity mass is about 3.4 instead, so the polaron's mass counts as no value.", "Each band within 0.12 eV of an edge is calculated out to 0.4 Å⁻¹ from it, and interpolated smoothly between the calculated directions. The conductivity mass is from the carriers' mean squared speed in those bands, by Boltzmann's weights. Their kT is set to two fifths of the phonons' energy, so that a parabolic band's current would be carried at that energy.", "For the coupling and the range of masses, a band is taken as a parabola in each direction, which understates α and the polaron's mass where it flattens further out. Where it doesn't reach the phonons' energy, the parabola is fitted where it comes nearest to that, and is rough. In the coupling, a split-off band counts by its Boltzmann factor at 300 K, or is left out if it's over 0.04 eV away and flat in some direction. A polaron's mass is the conductivity mass times the factor that Feynman's whole solution gives for the ellipsoid that best fits its band.", "The remaining notes are on the crystal's structure and ground state.", "The crystal lies 21 meV per atom above another structure of this formula, one built by analogy with a form of NiV₂O₆, in space group C2/c."]}, "run_times": {"this_property": ["r²SCAN DFPT Γ-point phonons, permittivity and Born charges with their ground state (36 atoms, 40 k-points, further k-points of its own for the field's response): 2.1 min on 16 vCPUs (AMD EPYC).", "r²SCAN single point with band energies, 2 runs (36 atoms, 24 k-points): 14 s (bands at 56 k-points) and 30 s (bands at 204 k-points) on 16 vCPUs (AMD EPYC).", "r²SCAN single point with band energies (36 atoms, 24 k-points, bands at 1 k-point): 14 s on 4 vCPUs (AMD EPYC).", "Together these used 47 vCPU-minutes."]}}